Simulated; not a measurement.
{"formula": "Na2CuF4", "space_group": "P2_1/c", "property": "dielectric response", "method": {"name": "r²SCAN finite displacements for the vibrations and the Born charges, by forces and Berry phases, and HSE06 perturbation theory for the electronic permittivity, at 0 K, in its magnetic order", "program": "dft", "known_error": "In our tests of this method on magnetic insulators in which HSE06 gave a value, most of them with a U, the electronic permittivity was typically 5% from the measured one (12 crystals, whose mean errors reached 10%), and the static one typically 7% (15, many measured at room temperature, whose mean errors reached 21%)."}, "notes": ["Perturbation theory here doesn't take r²SCAN with spin, so the electronic permittivity is HSE06's, on the same structure.", "The indices and the reflectance, at normal incidence, hold well below the gap and above the vibrations, and the polarisability is by Clausius and Mossotti's relation. A single permittivity is a mean over directions, and the single index and the reflectance follow from the mean electronic permittivity. The principal indices are listed lowest first, and the birefringence is their spread.", "Tensors have x along a and y in the plane of a and b, and a Born tensor is that of the atom at its site's listed position, with a row for each direction of the field. An element's sites are numbered in the structure's order.", "The listed frequencies are harmonic, at Γ and transverse, with each degenerate set given once. Stability away from Γ wasn't calculated.", "The remaining notes are on the crystal's structure and ground state.", "r²SCAN can choose the wrong magnetic order, or give one to a crystal that really has none."], "caution": "The crystal's structure or ground state is in some doubt; see the notes after the results.", "values": {"static_permittivity": 5.67, "electronic_permittivity": 2.02, "ionic_permittivity": 3.66, "refractive_index": 1.42, "principal_refractive_indices": [1.392, 1.426, 1.44], "birefringence": 0.048, "reflectance_below_the_gap": 0.03, "electronic_polarisability_Å3_per_formula_unit": 5.07, "static_permittivity_tensor": [[6.01, 0, -1.13], [0, 6.03, 0], [-1.13, 0, 4.97]], "electronic_permittivity_tensor": [[2.04, 0, 0.06], [0, 2.03, 0], [0.06, 0, 1.97]], "born_charges_e": [{"site": "Na", "mean": 1.07, "tensor": [[1.01, -0.02, 0.02], [-0.01, 1.09, -0.12], [0, -0.05, 1.11]]}, {"site": "Cu", "mean": 1.85, "tensor": [[2.03, 0.05, 0.26], [0.09, 1.92, -0.08], [0.27, -0.12, 1.6]]}, {"site": "F1", "mean": -0.96, "tensor": [[-0.82, -0.03, 0.01], [-0.01, -1.23, -0.19], [0, -0.21, -0.82]]}, {"site": "F2", "mean": -1.04, "tensor": [[-1.2, -0.04, -0.16], [-0.04, -0.82, -0.15], [-0.13, -0.14, -1.09]]}], "infrared_active_frequencies_cm-1": [89, 101, 117, 130, 150, 162, 174, 190, 194, 214, 230, 231, 258, 284, 291, 319, 320, 426, 431, 484, 515], "permittivity_that_each_adds": [0.17, 0.11, 0.3, 0.06, 0.17, 0.16, 0.07, 0.41, 0.45, 0.2, 0.0, 0.65, 0.16, 0.01, 0.01, 0.27, 0.02, 0.07, 0.24, 0.11, 0.01], "other_optical_frequencies_cm-1": [92, 110, 151, 163, 174, 181, 186, 202, 204, 222, 228, 272, 318, 323, 324, 369, 460, 473], "highest_polar_longitudinal_frequency_cm-1": 546}, "structure": {"cell": {"a": 3.271, "b": 9.197, "c": 5.592, "beta": 92.47}, "sites": [["Na", "4e", 0.4847, 0.1825, 0.5828], ["Cu", "2a", 0, 0, 0], ["F", "4e", 0.0103, 0.6918, 0.6254], ["F", "4e", 0.4243, 0.0503, 0.2354]], "relaxed_in": "r²SCAN", "starting_structure": "a measured one from the Crystallography Open Database"}, "ground_state": {"method": "r²SCAN", "program": "dft", "energy_above_hull_meV_per_atom": 0, "magnetic_order": "ferromagnetic", "kind_of_order_is_decided_in_this_method": false}, "notes_on_the_results": {"notes": ["Of the 3.66 that the ions add to the mean permittivity, 0.65 comes from the vibration at 231 cm⁻¹ (kinetic energy 64% F and 31% Na), 0.45 from that at 194 cm⁻¹ (45% Na, 43% F and 12% Cu) and 0.41 from that at 190 cm⁻¹ (67% F and 26% Cu). The lowest vibration that adds 0.1 or more is at 89 cm⁻¹ (58% Cu and 36% F), and adds 0.17. The polar vibrations' mean frequency, weighted by what each adds and taken over inverse squares, is 173 cm⁻¹.", "The lowest optical vibration's kinetic energy is 58% Cu and 36% F, and the highest one's 65% F and 35% Cu.", "The structure's symmetry forbids piezoelectricity.", "For comparison, the crystal was relaxed again and calculated wholly in PBEsol, with a U of 7 eV on Cu. Its volume there is 1.2% larger. Its gap on the k-mesh is then 3.37 eV. That gives a mean electronic permittivity of 2.19 and a static one of 6.41, with the lowest vibration at 85 cm⁻¹. That relaxation, and any run in PBEsol with phonons or Berry phases, count in this record's times, but not in its values.", "The remaining notes are on the crystal's structure and ground state.", "Learned potentials relaxed some other structures of this formula and put them higher, and DFT didn't calculate them, so one may still be lower.", "The magnetic order is undecided, since the lowest states are too close to rank with confidence.", "The gap depends on the order: in r²SCAN and on the same k-points, another state, with opposed spins and no net moment, has a gap that is 0.11 eV wider.", "Without a U, the gap in r²SCAN of a compound with moments on an open d shell can be several times too narrow."]}, "run_times": {"this_property": ["r²SCAN finite-difference Γ-point phonons with their ground state (14 atoms, 108 k-points, spin-polarised): 2.4 min on 16 vCPUs (AMD EPYC).", "r²SCAN single point with Berry-phase polarisation, 22 runs (14 atoms, 216 k-points, spin-polarised): 14 to 27 s each on 16 vCPUs (AMD EPYC), summing to 8.3 min.", "HSE06 single point (14 atoms, 24 k-points, spin-polarised): 26 s on 16 vCPUs (AMD EPYC).", "HSE06 DFPT permittivity and Born charges with their ground state (14 atoms, 24 k-points, further k-points of its own for the field's response, spin-polarised): 4.5 min on 16 vCPUs (AMD EPYC).", "PBEsol+U single point, 4 runs (14 atoms, spin-polarised): from 9 s to 11 s (both of those: 36 k-points, light settings) on 4 vCPUs (AMD EPYC), summing to 42 s.", "PBEsol+U single point (14 atoms, 240 k-points, spin-polarised): 12 s on 16 vCPUs (AMD EPYC).", "PBEsol+U search for the lowest filling of the orbitals, 2 runs (14 atoms, 20 k-points, spin-polarised, light settings): 7 to 21 s each on 4 vCPUs (AMD EPYC).", "PBEsol+U relaxation (14 atoms, 56 k-points, spin-polarised, 5 steps): 11 s on 16 vCPUs (AMD EPYC).", "PBEsol+U single point with band energies, 2 runs (14 atoms, 240 k-points, spin-polarised): 13 s (bands at 30 k-points) and 18 s (bands at 146 k-points) on 16 vCPUs (AMD EPYC).", "PBEsol+U DFPT Γ-point phonons, permittivity and Born charges with their ground state (14 atoms, 56 k-points, further k-points of its own for the field's response, spin-polarised): 47 s on 16 vCPUs (AMD EPYC).", "Together these used 4.7 vCPU-hours."]}}